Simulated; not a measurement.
{"formula": "Co13Ir2", "space_group": "P-1", "property": "orbital make-up of the electronic states", "method": {"name": "r²SCAN, with Löwdin's projections of the states", "program": "our DFT code", "known_error": "In our tests on 61 crystals, our DFT code and VASP agreed within 0.05 eV on a centre and 1 point on a share nine times in ten, but another choice of orbitals often changes a share by 10 to 60% of itself, and typically moves a centre by 0.1 eV, or by 0.3 for an early metal's d and 0.7 for a metal's p."}, "notes": ["Our DFT code projects the states on free atoms' orbitals, made orthogonal by Löwdin's method, and our own script averages over energy, so counts and shares are approximate.", "A shell's centre is the mean energy of the middle 80% of its filled states, over all its element's atoms, and its marks are the means around their 10% and 90% points. Its count includes its share of the bonds, so a formally empty shell has one too.", "Energies are from the Fermi level, and states are counted down to −12 eV. A shell may have gaps between its marks, so its centre is a mean and needn't be a level. Weight in a distant band can pull a mark far out, and the centre too.", "Densities of states are of both spins, and are converged to about 5%, except beside narrow peaks and in dips. Those at the Fermi level are averaged over about 0.1 eV, so beside a steep edge they take in its tail.", "The rest of the states lies in shells that aren't named, such as most elements' outer s, or in no orbital, as between the atoms. Most metals' empty p shells aren't projected on, so their neighbours' counts and shares take in part of that weight.", "These states are calculated without spin–orbit coupling, which would split Ir 5d.", "The remaining notes are on the crystal's structure and ground state.", "r²SCAN puts the magnetic metals Cr, Fe and Co too low in energy beside many of their compounds, so one that has been made can seem unstable, most of all where that element is among its competing phases.", "The magnetic orders were compared without spin–orbit coupling, which is strong on Ir, and can change which is lowest.", "r²SCAN can give a metal moments that are too large, or that the real one lacks, and can choose the wrong order."], "values": {"filled_shells": {"Co 3d": {"electrons_per_atom": 7.7, "centre_eV": -2.97, "lower_mark_eV": -5.1, "upper_mark_eV": -1.0}, "Ir 5d": {"electrons_per_atom": 8.1, "centre_eV": -3.73, "lower_mark_eV": -6.1, "upper_mark_eV": -1.0}}, "states_at_the_fermi_level_per_eV_per_atom": 0.71, "mean_states_per_eV_per_atom_in_ranges_from_the_fermi_level": {"−1.5 to 0 eV": 1.05, "−0.3 to 0 eV": 0.66, "0 to 0.3 eV": 0.87, "0 to 1.5 eV": 1.17}, "shares_at_the_fermi_level_percent": {"Co 3d": 77, "Ir 5d": 12, "the rest": 12}, "states_at_the_fermi_level_per_eV_per_atom_of_its_element": {"Co 3d": 0.63, "Ir 5d": 0.61}}, "structure": {"cell": {"a": 4.383, "b": 5.679, "c": 7.57, "alpha": 72.52, "beta": 73.49, "gamma": 82.7}, "sites": [["Co", "1a", 0, 0, 0], ["Co", "2i", 0.0691, 0.3967, 0.7422], ["Co", "2i", 0.2016, 0.2054, 0.1926], ["Co", "2i", 0.2675, 0.6003, 0.9352], ["Co", "2i", 0.3328, 0.9974, 0.6749], ["Co", "2i", 0.4054, 0.4002, 0.3922], ["Co", "2i", 0.4683, 0.8003, 0.1278], ["Ir", "2i", 0.1371, 0.7946, 0.4647]], "relaxed_in": "r²SCAN", "starting_structure": "a calculated one from the Alexandria database"}, "ground_state": {"method": "r²SCAN", "program": "our DFT code", "energy_above_hull_meV_per_atom": 21, "magnetic_order": "ferromagnetic"}, "notes_on_the_results": {"notes": ["Within 1.5 eV of the Fermi level the density of states, per eV and atom and averaged over about 0.1 eV, is highest (1.57) at −1.25 eV. Within 1.5 eV of the Fermi level it is lowest (0.65) at −0.20 eV."]}, "run_times": {"this_property": ["Our DFT code, r²SCAN single point with density of states (15 atoms, 315 k-points, 1,920-point k-mesh for the density of states, spin-polarised): 5.4 min on 16 vCPUs (AMD EPYC)."]}}